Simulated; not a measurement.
{"series": "The hop of an interstitial S in crystals with a gap, at the charge -2", "what_changes": "the host", "about": "These values are gathered from the members' own records, and the series may have further members that aren't given here. A pair of members is compared in the methods that have both. The methods disagree on it if two put it in opposite orders, each by more than any stated margin, and it's otherwise too close to tell if one is within that margin. Signs are counted likewise. A percentage is null where the mean size is within the margin. Agreement between methods doesn't show that they're right.", "quantities": [{"quantity": "the migration volume, in Å³", "methods_and_checks": ["Plane-wave PAW DFT, from supercells' stresses, with each method on its own lattice. This kind missed its check against measurements. The main methods missed five measured migration volumes, all small, by 93% of their mean size on average. Only one was in a host with a gap, germanium, where r²SCAN has the right sign but over twice the size. No saddle's anisotropy was checked. A migration volume can depend on the supercell's size, mostly in oxides and Ge. In r²SCAN a larger supercell changed 13 of 77 migration volumes by over 10% and 0.5 Å³, with a median of 19% among those. Ten of them were among the 32 in oxides, and two among the five in Ge."], "members": [{"member": "orthorhombic Si2N2O", "PBEsol": 0.0}, {"member": "polar orthorhombic HfO2", "note": "The atom that moves most is O. In its lowest form the added S has taken a site of O, and the lattice nearby has made room for the O that it ousted."}, {"member": "rhombohedral LaAlO3", "note": "In its lowest form the added S has taken a site of O, and the lattice nearby has made room for the O that it ousted."}, {"member": "wurtzite AlN", "note": "In its lowest form the added S has taken a site of N, and the atom between the sites is the N that it ousted."}, {"member": "wurtzite BeO", "note": "In its lowest form the added S has taken a site of O, and the lattice nearby has made room for the O that it ousted."}, {"member": "zinc-blende AlAs", "r²SCAN": -8.8, "HSE06": -9.3, "PBEsol": -10.7}, {"member": "zinc-blende ZnTe", "r²SCAN": -14.1, "HSE06": -15.0, "PBEsol": -15.7}, {"member": "α-Al2O3", "note": "The atom that moves most is O. In its lowest form the added S has taken a site of O, and the lattice nearby has made room for the O that it ousted."}, {"member": "α-quartz"}, {"member": "β-Si3N4", "r²SCAN": -0.1, "HSE06": -0.1, "PBEsol": -0.1}, {"member": "θ-Al2O3", "note": "In its lowest form the added S has taken a site of O, and the lattice nearby has made room for the O that it ousted."}]}]}